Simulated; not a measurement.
{"formula": "CsK2CoO2", "space_group": "I4/mmm", "property": "electronic permittivity and Born charges", "method": {"name": "HSE06 perturbation theory, with the ions held, on the structure from r²SCAN, in its magnetic order and averaged over that order's domains", "program": "dft", "known_error": "In our tests of HSE06 on 15 magnetic insulators, beside four in which it gave no value or didn't finish, the electronic permittivity was typically 6% from the measured one, and no crystal's mean error was much over 10%, except in two compounds of Eu, whose values were 20 and 51% too high."}, "notes": ["The indices and the reflectance, at normal incidence, hold well below the gap and above the vibrations, and the polarisability is by Clausius and Mossotti's relation. A single permittivity is a mean over directions, and the single index and the reflectance follow from the mean electronic permittivity. The principal indices are listed lowest first, and the birefringence is their spread.", "Tensors have x along a and y in the plane of a and b, and a Born tensor is that of the atom at its site's listed position, with a row for each direction of the field.", "The structure's stability wasn't tested in HSE06.", "The remaining notes are on the crystal's structure and ground state.", "r²SCAN can choose the wrong magnetic order, or give one to a crystal that really has none."], "caution": "Some of these results are doubtful; see the notes after them.", "structure": {"cell": {"a": 5.261, "c": 9.741}, "sites": [["Cs", "2a", 0, 0, 0], ["K", "4d", 0, 0.5, 0.25], ["Co", "2b", 0, 0, 0.5], ["O", "4e", 0, 0, 0.3212]], "relaxed_in": "r²SCAN", "starting_structure": "a calculated one from the Materials Project"}, "values": {"electronic_permittivity": 3.56, "refractive_index": 1.89, "principal_refractive_indices": [1.773, 1.94, 1.94], "birefringence": 0.167, "reflectance_below_the_gap": 0.094, "electronic_polarisability_Å3_per_formula_unit": 14.8, "electronic_permittivity_tensor": [[3.76, 0, 0], [0, 3.76, 0], [0, 0, 3.14]], "born_charges_e": [{"site": "Cs", "mean": 1.29, "tensor": [[1.15, 0, 0], [0, 1.15, 0], [0, 0, 1.58]]}, {"site": "K", "mean": 1.16, "tensor": [[1.25, 0, 0], [0, 1.25, 0], [0, 0, 0.99]]}, {"site": "Co", "mean": -0.63, "tensor": [[-1.95, 0, 0], [0, -1.95, 0], [0, 0, 2.01]]}, {"site": "O", "mean": -1.49, "tensor": [[-0.85, 0, 0], [0, -0.85, 0], [0, 0, -2.78]]}]}, "ground_state": {"method": "r²SCAN", "program": "dft", "energy_above_hull_meV_per_atom": 0, "magnetic_order": "antiferromagnetic"}, "notes_on_the_results": {"notes": ["Where the gap without exact exchange is narrow or closed, as it is here, HSE06's electronic permittivity can be far off.", "The remaining notes are on the crystal's structure and ground state.", "In rougher runs, whose k-points may differ, another magnetic order lies only 0.5 meV per Co above the one that is given, and has a gap in r²SCAN that is about 0.3 eV narrower.", "Without a U, the gap in r²SCAN of a compound with moments on an open d shell can be several times too narrow."]}, "run_times": {"this_property": ["HSE06 single point (12 atoms, 32 k-points, spin-polarised): 27 s on 16 vCPUs (AMD EPYC).", "HSE06 DFPT permittivity and Born charges with their ground state (12 atoms, 32 k-points, further k-points of its own for the field's response, spin-polarised): 3.9 min on 32 vCPUs (AMD EPYC).", "Together these used 2.2 vCPU-hours."]}}